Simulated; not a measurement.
{"formula": "BaGe6N8", "space_group": "Imm2", "property": "spin–orbit splittings at the band edges", "method": {"name": "r²SCAN with spin–orbit coupling", "program": "dft", "known_error": "In our tests on 11 semiconductors with no atom heavier than tellurium, r²SCAN's split-off energies were typically 5% under the measured ones (in Carrier and Wei, arXiv:cond-mat/0403409), while its gaps are usually too narrow, and its spin splittings have had only one test against measurement (Sakano et al., arXiv:1205.3005)."}, "notes": ["The bands, and so the gap, were made self-consistent with spin–orbit coupling, with no atom moved.", "Coordinates of k are in the reciprocal axes of the conventional cell.", "The remaining notes are on the crystal's structure and ground state.", "The gap in r²SCAN is typically 20 to 30% too narrow, by our tests."], "values": {"r²SCAN_gap_without_the_coupling_eV": 3.44, "r²SCAN_gap_with_the_coupling_eV": 3.44, "valence_top_at": "zone-boundary point k = (0.5, 0.5, 0)", "conduction_bottom_at": "near k = (0, 1, 0.23)", "valence_spin_splitting_meV": 0, "valence_spin_splitting_coefficient_α_eV_Å": "under 0.05", "conduction_spin_splitting_meV": 0}, "structure": {"cell": {"a": 8.325, "b": 9.773, "c": 5.105}, "sites": [["Ba", "2a", 0, 0, 0], ["Ge", "4d", 0, 0.3748, 0.4695], ["Ge", "8e", 0.2038, 0.3406, 0.9787], ["N", "4c", 0.2018, 0, 0.5572], ["N", "4d", 0, 0.3113, 0.1279], ["N", "8e", 0.185, 0.3061, 0.622]], "relaxed_in": "r²SCAN", "starting_structure": "a guess, made by putting other elements into another crystal's structure, and relaxing or resizing it with learned potentials"}, "ground_state": {"method": "r²SCAN", "program": "dft", "energy_above_hull_meV_per_atom": 0, "magnetic_order": "none"}, "notes_on_the_results": {"notes": ["Without the coupling, neither edge is a threefold level that lies clear of the other bands, so no split-off energy is given.", "Spins at the valence edge: the band's two branches lie within 1 meV of each other. Near the zone-boundary point k = (0.5, 0.5, 0) they have no splitting that is linear in k, or one with a coefficient under 0.05 eV Å. The fit gives about 0.011, which is too small to be resolved here.", "Spins at the conduction edge: the band's two branches lie within 1 meV of each other. The edge is a valley away from the k-points at which time reversal makes them meet, so it has no linear coefficient. Of such points the band comes nearest to the edge at the zone-boundary point k = (0, 1, 0), 133 meV higher, near which its branches part by 2αk, with α of 0.18 eV Å along [0 1 0] and next to nothing across it."]}, "run_times": {"this_property": ["r²SCAN+SOC single point with band energies (15 atoms, 45 k-points, with a search for the band edges over many further k-points): 36 s on 16 vCPUs (AMD EPYC)."]}}